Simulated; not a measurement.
{"formula": "TaGe2", "space_group": "P6_222", "property": "surface energy and work function", "of": {"face": "(1 1 -2 1)", "termination": "TaGe2, with TaGe2 at 0.39 Å and TaGe2 at 0.78 Å beneath it as cut"}, "method": {"name": "r²SCAN on a slab", "program": "dft", "known_error": "In our r²SCAN tests, work functions were 0.2 eV too low on average and up to 0.7 (37 faces of 16 crystals), and five elements' mean surface energies within 21% of measurement; compounds' are untested."}, "notes": ["The surface stress is rough: in our test on one face of a metal, it went from 0.8 to 1.9 N/m with the mesh and the thickness.", "The cut breaks 25.9 Ta–Ge (2.67 to 2.90 Å), 12.9 Ge–Ge (2.65 to 2.90 Å) and 6.5 Ta–Ta (3.35 Å) bonds per nm², for the two new faces together.", "The slab is bare and stoichiometric. A learned potential (PET-OMat) chose its cut and starting positions, from which r²SCAN relaxed it. A reconstruction may have been missed, and no other thickness was tried.", "The values leave out spin–orbit coupling."], "structure": {"cell": {"a": 4.973, "c": 6.737}, "sites": [["Ta", "3c", 0.5, 0, 0], ["Ge", "6i", 0.1634, 0.3268, 0]], "relaxed_in": "r²SCAN", "starting_structure": "a measured one from the Crystallography Open Database", "slab": {"atoms": 45, "thickness_A": 11.7, "surface_cell": {"a": 8.37, "b": 8.37, "gamma": 61.9}}}, "values": {"surface_energy_J_per_m2": 1.47, "work_function_eV": 4.37, "tensile_surface_stress_averaged_over_directions_N_per_m": 1.6, "outer_atoms_move_out_from_slab_middle_A": {"Ge": 0.01, "Ta": -0.32}}, "ground_state": {"method": "r²SCAN", "program": "dft", "energy_above_hull_meV_per_atom": 26, "magnetic_order": "none"}, "run_times": {"this_property": ["The learned potential PET-OMat, screening and relaxations of candidate slabs, 3 runs (at most 112 atoms): from 22 s (1 face) to 2.9 min (14 faces) on 16 vCPUs, summing to 4.0 min.", "r²SCAN relaxation in a fixed cell, 4 runs (cell with vacuum): from 2.9 min (18 atoms, 64 k-points, 7 steps) to 23 min (54 atoms, 24 k-points, 7 steps) on 16 vCPUs, summing to 39 min.", "r²SCAN single point, 5 runs: from 22 s (18 atoms, 121 k-points, cell with vacuum) to 6.2 min (54 atoms, 55 k-points, cell with vacuum) on 16 vCPUs, summing to 12 min.", "r²SCAN single point, 3 runs (9 atoms): from 20 s (1,210 k-points) to 78 s (1,584 k-points) on 4 vCPUs (AMD EPYC), summing to 2.7 min.", "Together these used 15 vCPU-hours.", "These runs were for 4 cuts of its faces together."]}}